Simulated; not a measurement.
{"formula": "Pb2ZrTiO6", "space_group": "R3m", "property": "point defect", "of": {"defect": "Zr on Ti's site"}, "method": {"name": "r²SCAN supercell at one k-point, searched from several starting structures in PBEsol, corrected for its size, and set against HSE06's band edges, with the energies of the states that are stable or nearly so from a larger supercell of 130 atoms", "program": "VASP 6.6.1, with our DFT code for the band edges and the permittivity, and pydefect 0.10.1 for the correction", "known_error": "This sort of defect wasn't checked systematically, but donors' levels deeper than 0.1 eV were 0.4 eV from measured ones on average, and anion vacancies' 0.6 eV, and localised holes were up to 0.8 eV too deep; formation energies were 0.5 eV off for Schottky and Frenkel pairs, nearly all in halides, and a like calculation of neutral oxygen vacancies was 0.8 eV off; those tests had no larger supercell."}, "notes": ["Charges from +2 to −2 were calculated, in a supercell of 60 atoms whose images lie 10.0 Å apart. There, at one mean-value k-point, away from Γ, VASP relaxed 22 defect structures with PBEsol, and then, with r²SCAN, the best at each charge that the defect held. A relaxation stops, often at its first step in the second functional, once it is predicted to gain under 4 meV more in the first or 8 meV in the second, and that gain is counted. One that runs out of steps may have up to 50 meV left. The size correction (after Kumagai and Oba) uses a static permittivity of 30 to 171 by axis.", "Where Zr has a partly filled d or f shell, its levels are less sure, since r²SCAN misplaces such a shell.", "The remaining notes are on the crystal's structure and ground state.", "In a wide-gap oxide of Ti, V, Nb, Ta, Mo or W, the gap in r²SCAN is typically 0 to 15% below the measured edge of absorption, by our tests."], "caution": "Some of these results are doubtful; see the notes after them.", "structure": {"cell": {"a": 5.735, "c": 14.245}, "sites": [["Pb", "3a", 0, 0, 0], ["Pb", "3a", 0, 0, 0.4975], ["Zr", "3a", 0, 0, 0.7296], ["Ti", "3a", 0, 0, 0.2297], ["O", "9b", 0.1667, 0.8333, 0.2936], ["O", "9b", 0.1768, 0.8232, 0.7987]], "relaxed_in": "r²SCAN", "starting_structure": "a calculated one from the Materials Project"}, "values": {"host_band_gap_eV": 3.88, "stable_charges": [1, 0], "transition_levels": [{"charges": "+1/0", "above_valence_band_eV": 0.21, "below_conduction_band_eV": 3.67}], "formation_energy_with_fermi_level_at_valence_band_top_eV": {"+2": 0.51, "+1": -0.17, "0": 0.05}, "formation_energy_with_fermi_level_in_mid_gap_eV": 0.05, "growth_for_these_energies": {"favours_the_defect": "most", "chemical_potentials_from_elements_at_0_K_eV": {"Zr": -6.24, "Ti": -5.23}, "in_equilibrium_with": ["the phases into which the crystal would decompose, in its place", "solid PbO from the Materials Project", "solid ZrO₂ from the Materials Project"]}, "unpaired_electrons": {"+1": 1, "0": 0}}, "ground_state": {"method": "r²SCAN", "program": "our DFT code", "energy_above_hull_meV_per_atom": 31, "magnetic_order": "none"}, "notes_on_the_results": {"notes": ["Aligned by the mean electrostatic potential, HSE06's valence-band top lies 0.43 eV below r²SCAN's, and its conduction-band bottom 0.46 eV above r²SCAN's, whose gap is 2.99 eV with the supercell's settings. These values leave out spin–orbit coupling, which narrows the ground state's gap by 0.04 eV. Unless it is said below, a deep level stays put while those edges move, so its depth changes by that edge's shift.", "With r²SCAN, VASP also relaxed the states that are stable or nearly so in a larger supercell, of 130 atoms whose images lie 12.8 Å apart, and corrected them likewise. That changed their energies by −0.05 eV at +1 with the hole trapped and −0.07 eV at 0. The results include those changes, while the structures, the relaxation that follows a capture and any other state's energy are the first cell's. Counting from the valence-band top, the first cell alone gave (+1/0) at 0.23 eV.", "At the level (+1/0) the hole is localised on and around one Pb (one with 6 O neighbours). Its energy is taken from the orbital that it empties, in the distorted cell with that orbital filled, since r²SCAN would spread it out, and moves with the valence-band top from r²SCAN to HSE06.", "At a charge of 0, it has 6 O at 2.03 to 2.14 Å, where Ti had 6 O at 1.89 to 2.09 Å. At a charge of +1 the defect has the localised hole. 27% of its orbital is on one Pb, with 38% in all on three O nearby. The Pb's 6 bonds to O, of 2.51 to 2.73 Å, shorten by between 0.09 and 0.24 Å.", "At a charge of +2 it or the atoms near it can rearrange, but the best such structure that was found misses being stable by 0.67 eV where it comes nearest: it has 6 O at 1.96 to 2.16 Å, where Ti had 6 O at 1.89 to 2.09 Å, and lies 0.3 Å off the site, and one O atom has moved 1.5 Å off its site.", "These energies put the crystal 31 meV per atom above its competing phases of other formulas, so it is taken as level with them, which narrows the chemical potentials' range or fixes them.", "The following capture's numbers are only for information, and aren't settled, since the carrier is loosely trapped, and in GaN such a one's emission came out 0.8 eV too low. At a charge of +1 the defect can capture an electron from the conduction-band bottom, which frees 3.67 eV. The atoms then move, by 3.8 amu^½ Å in mass-weighted distance, and give 0.79 eV to phonons, so the emission peaks at 2.88 eV. Of that relaxation, 0.24 eV is the correction for the cell's size, mostly for the ions' polarisation beyond it. The motion and its forces are only those within the cell. By the forces that set off that motion, the phonons' mean energy is 47 meV, and so the Huang–Rhys factor is 17. That makes the band 0.45 eV wide at half its height in the cold, and 0.54 eV at 300 K. The two states' parabolas cross 2.6 eV up, which is the classical barrier to capture without light. Any error in HSE06's gap passes into these energies.", "O₂ is taken as no richer than at 1000 K and 1 bar, and all else is at 0 K. With the Fermi level less than 0.17 eV above the valence-band top its energy is below zero, so it would form until it had pushed the Fermi level back.", "At a charge of +1 the hole is no deeper than so loose a carrier can come out too deep, so it may not be localised at all. In GaN, two holes that spread as far over their neighbours as this one still came out about 0.2 eV too deep in the larger supercell. An electron that might trap itself beside it wasn't sought. Only the nearest neighbours are listed, so longer bonds may be left out. In such a compound of Pb and Ti, HSE06's gap may be too wide as well as too narrow, and the levels' depths err with it. The edges' error also passes into the formation energies of charged states, and of those with a shallow or localised carrier.", "The remaining notes are on the crystal's structure and ground state.", "Another structure of this formula, one from the Materials Project in space group P4mm, lies 10 meV per atom below the crystal."]}, "run_times": {"this_property": ["Our DFT code, r²SCAN single point (10 atoms, 4×4×4 k-mesh): 6 s on 4 vCPUs (AMD EPYC).", "Our DFT code, HSE06 single point with band energies (10 atoms, 50 k-points, bands at 3 k-points): 34 s on 16 vCPUs (AMD EPYC).", "Our DFT code, r²SCAN single point with band energies (10 atoms, 5×5×5 k-mesh, bands at 4 k-points): 7 s on 4 vCPUs (AMD EPYC).", "Our DFT code, r²SCAN DFPT Γ-point phonons, permittivity and Born charges with their ground state (10 atoms, 4×4×4 k-mesh, 4×4×4 k-mesh for the density and further k-points of its own for the field's response): 17 s on 16 vCPUs (AMD EPYC).", "Our DFT code, r²SCAN DFPT Γ-point phonons with their ground state (10 atoms, 320 k-points): 36 s on 16 vCPUs (AMD EPYC).", "pydefect, finite-size charge corrections, 27 runs: 2 to 6 s each on 4 vCPUs, summing to 77 s.", "Its runs, timed or not, include those on the perfect crystal, and any on an element, but not those behind its hull of competing phases."]}}